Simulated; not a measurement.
{"title": "A matched pair for the selective deposition of HfO₂: Hf(NMe₂)₄, with BuCN as the inhibitor, on W(110) and on HfO₂", "precursor": "Hf(NMe₂)₄ [tetrakis(dimethylamido)hafnium]", "inhibitor": "BuCN [pentanenitrile]", "series": ["Selective deposition: Hf(NMe₂)₄ [tetrakis(dimethylamido)hafnium], after each inhibitor, on two surfaces. The first is bare W(110), and the second is amorphous HfO₂ with 6.7 OH per nm²"], "method": "Plane-wave PAW DFT, on periodic slabs. Learned potentials quenched any glass and proposed the poses and paths, and r²SCAN+rVV10 refined the lowest, so it gives the structures, bond lengths and charges. The other functionals' energies are single points on those structures, with hybrids only where the slab has a gap. A lower pose or path may exist, and only a few sorts of first reaction were searched. On a layer those were up to three sorts at what is left of the surface, and one attack on the inhibitor.", "known_errors": "Such calculations failed our test of whether they predict a measured selectivity. A kinetic rule, which we fixed beforehand, turned their energies into a call of growth on one surface, on the other, or with no selectivity. It was right for 22 of 50 published cases (44%), where always saying “no selectivity” is right for 25. Of the 25 selective cases it got 6 and had 3 backwards, and it called 9 of the other 25 selective. Where all the functionals agreed it was right for 19 of 38. On 24 further cases it got 11, as does that same guess. This tests the slabs, the energies and that rule together, and says nothing of any one energy's accuracy. The simpler comparisons of rates that are given here weren't tested themselves, and neither they nor the methods' agreement should be read as a forecast of whether or where a film grows. Each surface is one small, ideal patch, which is taken to stay as it is. A rate is that of the most reactive site that was found, however scarce, so a face with few such sites can seem as reactive as one with many. Steps, grain boundaries, dirt, later reactions, the precursor's decomposition in the gas and the growth of nuclei are left out, so a ratio of first steps' rates isn't a film's selectivity. This method's transition states missed our check against measurements: r²SCAN+rVV10 put 18 of 19, mostly of small molecules on silicon and metals, lower against the gas than experiments do, and was off by 0.38 eV on average (76% of their mean size, or 3.7 decades in a rate at 250 °C), and rev-vdW-DF2 by 0.30 eV (59%). A second check judged r²SCAN+rVV10's mean errors by pass marks that we fixed beforehand. Its measurements are mostly of small molecules, and its desorptions mostly of weakly bound ones, near 200 K. The 55 free-energy barriers to desorption from metals were 22% off, mostly too high, which passes, but is no better than guessing one value for all (rev-vdW-DF2 was 30% off, mostly too low, and misses). Without Au and Ag r²SCAN+rVV10's error is 32%, which would miss. The 31 on bare oxides and graphite were 18% off, which passes (rev-vdW-DF2 was 29% off, and misses). The 20 prefactors of desorption were 1.5 decades off, mostly too high, which only just passes, but is no better than guessing one value for all. The 16 free-energy barriers to a first reaction on metals were 26% off, mostly too low, which misses (rev-vdW-DF2 was 26% off, mostly too low, and misses). The 14 free-energy barriers to a layer's decomposition on metals were 51% off, mostly too high, which misses, and is no better than guessing one value for all (rev-vdW-DF2 was 50% off, and misses). The worst was four times too high, in a perfect layer that left its fragments no free site, and 3 more layers gave no value. The 10 chances that a precursor reacts at a collision were 4.2 decades off, too high in 8, which misses, and is no better than guessing one value for all (rev-vdW-DF2 was 4.0 decades off, too high in 8, and misses). About half of those references are our estimates from the dose that saturates a face, whereas the calculation is for its best site. The 12 chances that H₂ or CH₄ reacts at a collision with a metal were 1.6 decades off, too high in 12, which passes (rev-vdW-DF2 was 1.0 decades off, too high in 10, and passes). The 43 full layers' densities were 27% off, which misses. On metals the outcome was right for 42 of 43 molecules that react on heating, and 18 of 27 that leave whole, which misses. Another 5 of its slowest cases hadn't ended. No rate was checked for a precursor of Mo, Ru or Hf, on a native oxide, or for any precursor on a layer.", "definitions": "Energies are electronic ones, in eV, with no zero-point term. A binding energy, a top and a reaction energy count from the surface and the molecule apart, and are negative where they lie lower. A reaction's top is its highest saddle, or what stands in for one, and its products may lie higher still. Its barrier is that top above the whole molecule's bound state, as it's given. No barrier was searched between that state and the gas or a path's start, so the desorption barrier is taken as the binding's size. A reaction's values are those of the site where its path was followed, and its product may lie lower at another. A table of the fastest reaction's rates takes each method's own fastest at each temperature. But on a layer each reaction's way in from the gas was followed too, and gives the top where it's the harder step. A star marks what is bound to the surface, and ·H a molecule or ligand that has taken up a hydrogen.", "rates": {"about": "Rates are by transition-state theory, from each named method's energies on r²SCAN+rVV10's structures, with a value for each temperature. The spread is the range of the methods' logarithms. rev-vdW-DF2 and optB88-vdW are close kin, so their agreement shows little. Gases are ideal, with their translation, rigid rotation, symmetry number and spin. Calculated vibrations are r²SCAN+rVV10's harmonic ones, of the whole molecule and of the surface's light atoms that it engages. A small imaginary one counts as real, and any under 50 cm⁻¹ is raised to that. Estimated vibrations come from a rule of ours, which turns a gas's rigid motions into soft vibrations and is fitted to calculated ones, so their prefactors are only typical ones. On 919 calculated states, most of them outside that fit, it misses the free energy's thermal part by 12% on average (about 13-fold in a rate at 280 °C), and by far more with bulky ligands, so it's shifted to match a like calculated state where there is one. For a bulky precursor that is bonded or reacting on an insulator's layer, that shift instead comes from fits of ours to how tightly its structure is held, made on about 4,000 calculated states. With each face left out in turn, they miss those states' thermal part by 5% on average (about threefold in a rate at 250 °C). They're less sure in the most crowded states, and at a top that is no saddle. On a conductor's layer the same fits are used, and are less sure, since they were made on insulators. They're corrected there by half of their mean miss on the clean face, for that precursor or else for others. Every site is taken to cover 0.2 nm², to match the calculated one, to ignore its neighbours and to trap each molecule that strikes it while it's empty. Desorption follows from that by detailed balance. “At once” marks a constant over kT/h, about 10¹³ s⁻¹, where this theory fails and no spread is given. A reaction's rate is how fast an unreacted site is converted for good, if that were its only reaction. A product can fall back until its by-product leaves, or until a further step uses it up, which is assumed to take a second. Only the time that a site spends unreacted is counted, so a rate can exceed that step's. An H atom that splits off an arriving molecule on a metal is assumed not to return. The rate includes the wait for a molecule, so it can't exceed the collisions, and methods that all reach that limit may still differ on the barrier. Tunnelling, other conformers and a weakly bound molecule's free gliding are left out, so the spread isn't the whole error. These are single steps on an ideal face, and not rates of growth.", "celsius": [150, 250, 350], "pressures_Pa": {"precursor": 10, "inhibitor": 100}}, "surfaces": {"W(110)": {"is": "bare W(110)", "work_function_eV": {"r²SCAN+rVV10": 4.99}}, "HfO₂": {"is": "amorphous HfO₂ with 6.7 OH per nm²", "note": "This is one patch of 1.2 nm² of one glass, whose sites differ from each other and from other patches'.", "slab's_band_edges_from_the_vacuum_eV": {"r²SCAN+rVV10": {"highest_filled": -5.69, "lowest_empty": -1.4}, "HSE06-D3(BJ)": {"highest_filled": -6.39, "lowest_empty": -1.07}}}}, "precursor_on_the_clean_surfaces": {"W(110)": {"cell": "1.13 nm², 64 atoms before the gas, 3×3 k-points and 510 eV", "whole_molecule": {"held_by": "3 bonds between its Hf and the face's W and 3 bonds between its N and the face's W", "shortest_distances_Å": {"its Hf to the face's W": 2.97, "its N to the face's W": 2.3}, "its_most_stretched_bond": "Hf–N, by 7%", "bader_charge_of_the_bound_molecule_e": -0.37, "binding_energy_eV": {"r²SCAN+rVV10": -4.02, "rev-vdW-DF2": -3.41, "optB88-vdW": -3.36, "spread": "0.66 eV (16%)"}, "vibrations": "calculated", "desorption": {"log10_rate_constant_per_second": {"r²SCAN+rVV10": [-23.7, -14.6, -8.5], "rev-vdW-DF2": [-16.6, -8.8, -3.6], "optB88-vdW": [-15.9, -8.3, -3.2], "spread": [7.8, 6.3, 5.3]}}}, "fastest_reaction_by_r²SCAN+rVV10_at_250_C": {"equation": "Hf(NMe₂)₄ → C₈H₂₃HfN₄* + H*, by C–H scission", "sort": "scission of one of its C–H bonds", "lengths_at_its_top_Å": {"C–H, parting": 1.48}, "bader_charge_of_the_gas's_atoms_at_its_end_e": -1.24, "barrier_eV": {"r²SCAN+rVV10": 0.4, "rev-vdW-DF2": 0.37, "optB88-vdW": 0.44, "spread": "0.07 eV (18%)"}, "reaction_energy_eV": {"r²SCAN+rVV10": -4.89, "rev-vdW-DF2": -4.13, "optB88-vdW": -3.96, "spread": "0.93 eV (19%)"}, "vibrations": "calculated"}, "log10_rate_of_the_fastest_reaction_per_site_per_second": {"r²SCAN+rVV10": [4.1, 4.1, 4.0], "rev-vdW-DF2": [4.1, 4.1, 4.0], "optB88-vdW": [4.1, 4.1, 4.0], "spread": [0.0, 0.0, 0.0]}, "other_reactions": [{"equation": "Hf(NMe₂)₄ → Hf(NMe₂)₃* + NMe₂*", "doubts": ["Some of these results are doubtful; see the notes after them."], "r²SCAN+rVV10": {"reaction_energy_eV": -4.24}, "notes_on_the_results": {"doubts": ["At 250 °C its product mostly falls back.", "One of its bonds parts where no saddle was located, so its saddle is that of another stage."]}}]}, "HfO₂": {"cell": "1.19 nm², 105 atoms before the gas, 1×1 k-points and 540 eV", "doubts": ["Some of these results are doubtful; see the notes after them."], "whole_molecule": {"held_by": "1 bond between its Hf and the face's O, 1 bond between its N and the face's Hf and 1 hydrogen bond between its N and the face's H", "shortest_distances_Å": {"its Hf to the face's O": 2.13, "its N to the face's Hf": 2.33, "its N to the face's H": 1.88}, "its_most_stretched_bond": "Hf–N, by 11%", "bader_charge_of_the_bound_molecule_e": 0.07, "binding_energy_eV": {"r²SCAN+rVV10": -2.19, "rev-vdW-DF2": -1.83, "optB88-vdW": -2.14, "HSE06-D3(BJ)": -2.18, "ωB97M-V": -2.24, "spread": "0.41 eV (19%)"}, "vibrations": "calculated", "desorption": {"log10_rate_constant_per_second": {"r²SCAN+rVV10": [-2.5, 2.2, 5.5], "rev-vdW-DF2": [1.7, 5.7, 8.3], "optB88-vdW": [-1.9, 2.7, 5.9], "HSE06-D3(BJ)": [-2.4, 2.3, 5.5], "ωB97M-V": [-3.2, 1.7, 5.0], "spread": [4.9, 4.0, 3.3]}}}, "fastest_reaction_by_r²SCAN+rVV10_at_250_C": {"equation": "O–H* + Hf(NMe₂)₄ → O–Hf(NMe₂)₃* + HNMe₂", "doubts": ["Some of these results are doubtful; see the notes after them."], "sort": "exchange of its NMe₂ with the face's O–H", "lengths_at_its_top_Å": {"O–H, parting": 1.1, "H–N, forming": 1.5, "Hf–O, forming": 2.56}, "barrier_eV": {"r²SCAN+rVV10": 0.13, "rev-vdW-DF2": 0.16, "optB88-vdW": 0.12, "HSE06-D3(BJ)": 0.13, "ωB97M-V": 0.11, "spread": "0.05 eV (38%)"}, "desorption_barrier_of_the_by_product_eV": {"r²SCAN+rVV10": 1.08, "rev-vdW-DF2": 0.94, "optB88-vdW": 1.08, "HSE06-D3(BJ)": 0.92, "ωB97M-V": 1.17, "spread": "0.25 eV (23%)"}, "vibrations": "calculated and estimated", "notes_on_the_results": {"doubts": ["Another proposed path, which might be lower, came to nothing in DFT."]}}, "log10_rate_of_the_fastest_reaction_per_site_per_second": {"r²SCAN+rVV10": [4.1, 4.1, 4.0], "rev-vdW-DF2": [4.1, 4.1, 3.9], "optB88-vdW": [4.1, 4.1, 4.0], "HSE06-D3(BJ)": [4.1, 4.1, 4.0], "ωB97M-V": [4.1, 4.1, 4.0], "spread": [0.0, 0.0, 0.1]}, "other_reactions": [{"equation": "Hf(NMe₂)₄ → HfC₈H₂₄N₄(H)*, with what it took from the face in brackets", "no_result": "DFT followed it, but its top, its product or its rate was unsound, so its values are left out. As calculated it wasn't clearly faster than those that are given, though it might be."}, {"equation": "Hf(NMe₂)₄ → Hf(NMe₂)₃* + NMe₂*", "no_result": "DFT followed it, but its top, its product or its rate was unsound, so its values are left out. As calculated it wasn't clearly faster than those that are given, though it might be."}], "notes_on_the_results": {"doubts": ["The face has rearranged under the bound molecule, in that 1 of its Hf–O bonds parted. The binding includes that, and no barrier to it was searched for."]}}}, "inhibitor_on_the_clean_surfaces": {"W(110)": {"cell": "1.13 nm², 64 atoms before the gas, 3×3 k-points and 510 eV", "whole_molecule": {"held_by": "3 bonds between its N and the face's W and 3 bonds between its C and the face's W", "shortest_distances_Å": {"its N to the face's W": 2.01, "its C to the face's W": 2.19}, "its_most_stretched_bond": "C–N, by 20%", "bader_charge_of_the_bound_molecule_e": -1.48, "binding_energy_eV": {"r²SCAN+rVV10": -4.14, "rev-vdW-DF2": -3.66, "optB88-vdW": -3.53, "spread": "0.61 eV (15%)"}, "vibrations": "calculated", "desorption": {"log10_prefactor_per_second_at_250_C": 19.0, "log10_rate_constant_per_second": {"r²SCAN+rVV10": [-30.2, -20.7, -14.4], "rev-vdW-DF2": [-24.5, -16.2, -10.5], "optB88-vdW": [-22.9, -14.8, -9.4], "spread": [7.3, 5.9, 5.0]}}}, "fastest_reaction_by_r²SCAN+rVV10_at_250_C": {"equation": "BuCN → C₅H₈N* + H*, by C–H scission", "doubts": ["Some of these results are doubtful; see the notes after them."], "sort": "scission of one of its C–H bonds", "lengths_at_its_top_Å": {"C–H, parting": 1.59}, "bader_charge_of_the_gas's_atoms_at_its_end_e": -2.42, "barrier_eV": {"r²SCAN+rVV10": 0.77, "rev-vdW-DF2": 0.77, "optB88-vdW": 0.87, "spread": "0.10 eV (13%)"}, "top_eV": {"r²SCAN+rVV10": -3.37, "rev-vdW-DF2": -2.89, "optB88-vdW": -2.66, "spread": "0.71 eV (21%)"}, "vibrations": "calculated", "log10_prefactor_per_second_at_250_C": 12.4, "notes_on_the_results": {"doubts": ["By r²SCAN+rVV10 at 250 °C its H could return within a second, so its rate holds only if that H is carried off."]}}, "log10_rate_of_the_fastest_reaction_per_site_per_second": {"r²SCAN+rVV10": [4.9, 5.4, 5.4], "rev-vdW-DF2": [4.9, 5.4, 5.4], "optB88-vdW": [3.8, 5.1, 5.3], "spread": [1.1, 0.3, 0.1]}}, "HfO₂": {"cell": "1.19 nm², 105 atoms before the gas, 1×1 k-points and 540 eV", "whole_molecule": {"held_by": "1 bond between its N and the face's Hf", "shortest_distances_Å": {"its N to the face's Hf": 2.44}, "bader_charge_of_the_bound_molecule_e": 0.01, "binding_energy_eV": {"r²SCAN+rVV10": -1.18, "rev-vdW-DF2": -0.97, "optB88-vdW": -1.19, "HSE06-D3(BJ)": -1.23, "ωB97M-V": -1.23, "spread": "0.26 eV (22%)"}, "vibrations": "calculated", "desorption": {"log10_prefactor_per_second_at_250_C": 17.8, "log10_rate_constant_per_second": {"r²SCAN+rVV10": [5.0, 7.5, 9.1], "rev-vdW-DF2": [7.6, 9.5, 10.8], "optB88-vdW": [4.8, 7.3, 9.0], "HSE06-D3(BJ)": [4.4, 7.0, 8.7], "ωB97M-V": [4.4, 7.0, 8.7], "spread": [3.2, 2.5, 2.1]}}}, "fastest_reaction_by_r²SCAN+rVV10_at_250_C": {"equation": "O–H* + BuCN → O–(BuCN·H)*", "sort": "addition of the face's O–H across its C≡N bond", "lengths_at_its_top_Å": {"O–H, parting": 0.97, "H–N, forming": 2.68, "C–O, forming": 1.48}, "bader_charge_of_the_gas's_atoms_at_its_end_e": 0.18, "barrier_eV": {"r²SCAN+rVV10": 1.34, "rev-vdW-DF2": 1.32, "optB88-vdW": 1.45, "HSE06-D3(BJ)": 1.39, "ωB97M-V": 1.63, "spread": "0.31 eV (23%)"}, "top_eV": {"r²SCAN+rVV10": 0.16, "rev-vdW-DF2": 0.36, "optB88-vdW": 0.25, "HSE06-D3(BJ)": 0.16, "ωB97M-V": 0.41, "spread": "0.25 eV (156%)"}, "vibrations": "calculated", "log10_prefactor_per_second_at_250_C": 10.6}, "log10_rate_of_the_fastest_reaction_per_site_per_second": {"r²SCAN+rVV10": [-4.3, -3.8, -5.4], "rev-vdW-DF2": [-6.1, -6.3, -7.6], "optB88-vdW": [-5.5, -4.8, -6.3], "HSE06-D3(BJ)": [-4.8, -3.6, -4.9], "ωB97M-V": [-7.7, -5.8, -6.1], "spread": [3.4, 2.7, 2.7]}}}, "inhibitor_layers": {"W(110)": {"form": "a layer of C₅H₈N from BuCN, held by N–W and C–W bonds (BuCN → C₅H₈N* + ½ H₂)", "molecules_in_the_cell": 4, "molecules_per_nm2": 2.7, "height_Å": 4.2, "bonds_to_the_face": {"C–W": {"for_each_molecule": 5.0, "mean_Å": 2.33}, "N–W": {"for_each_molecule": 3.0, "mean_Å": 2.12}}, "share_of_the_face_hidden_from_above": 0.86, "widest_opening_from_above_Å": 2.5, "widest_opening_with_one_missing_Å": 3.8, "energy_of_adding_the_first_eV": {"r²SCAN+rVV10": -3.46, "rev-vdW-DF2": -3.03, "optB88-vdW": -2.81, "spread": "0.65 eV (19%)"}}, "HfO₂": {"form": "a layer of C₅H₁₀N from BuCN, held by C–O and N–Hf bonds, in place of some of the face's H (BuCN + H* → C₅H₁₀N*)", "molecules_in_the_cell": 4, "molecules_per_nm2": 3.3, "height_Å": 4.5, "bonds_to_the_face": {"C–Hf": {"for_each_molecule": 0.5, "mean_Å": 2.64}, "C–O": {"for_each_molecule": 1.0, "mean_Å": 1.29}, "N–Hf": {"for_each_molecule": 0.8, "mean_Å": 2.26}}, "hydrogen_bonds": {"the face's O–H to its N": {"for_each_molecule": 0.2, "mean_Å": 2.17}}, "share_of_the_face_hidden_from_above": 0.91, "widest_opening_from_above_Å": 2.2, "widest_opening_with_one_missing_Å": 3.9, "face's_protons_left_in_the_cell": {"O–H": 4}, "energy_of_adding_the_first_eV": {"r²SCAN+rVV10": -1.43, "rev-vdW-DF2": -1.19, "optB88-vdW": -1.28, "HSE06-D3(BJ)": -1.46, "ωB97M-V": -1.27, "spread": "0.27 eV (19%)"}, "notes_on_the_results": {"doubts": ["By r²SCAN+rVV10 this form wouldn't be taken up in 100 s at 100 Pa and then stay for a second, between 100 and 300 °C, so the layer may not form."]}}}, "precursor_on_a_full_layer": {"W(110)": {"cell": "1.48 nm², with 140 atoms in the slab and its layer, 2×2 k-points and a cutoff of 510 eV", "whole_molecule": {"held_by": "no bond or hydrogen bond, going by distances", "shortest_distances_Å": {"its Hf to an inhibitor's H": 3.11}, "height_of_its_Hf_above_the_undisturbed_layer's_highest_heavy_atom_Å": 3.1, "bader_charge_of_the_bound_molecule_e": 0.0, "binding_energy_eV": {"r²SCAN+rVV10": -0.92, "rev-vdW-DF2": -0.77, "optB88-vdW": -1.08, "spread": "0.31 eV (34%)"}, "vibrations": "estimated", "desorption": {"log10_prefactor_per_second_at_250_C": 19.1, "log10_rate_constant_per_second": {"r²SCAN+rVV10": [9.5, 11.3, 12.6], "rev-vdW-DF2": [11.2, 12.8, "at once"], "optB88-vdW": [7.6, 9.8, 11.3], "spread": [3.6, 3.0, null]}}}, "fastest_reaction_by_r²SCAN+rVV10_at_250_C": {"equation": "Hf(NMe₂)₄ → C₈H₂₃HfN₄* + H*, by C–H scission", "doubts": ["Some of these results are doubtful; see the notes after them."], "sort": "scission of one of its C–H bonds", "lengths_at_its_top_Å": {"C–H, parting": 1.79}, "barrier_eV": {"r²SCAN+rVV10": 1.13, "rev-vdW-DF2": 1.12, "optB88-vdW": 1.14, "spread": "0.02 eV (2%)"}, "top_eV": {"r²SCAN+rVV10": 0.22, "rev-vdW-DF2": 0.35, "optB88-vdW": 0.06, "spread": "0.29 eV (132%)"}, "reaction_energy_eV": {"r²SCAN+rVV10": -0.04, "rev-vdW-DF2": 0.14, "optB88-vdW": -0.14, "spread": "0.28 eV"}, "vibrations": "estimated", "log10_prefactor_per_second_at_250_C": 11.7, "notes_on_the_results": {"doubts": ["By r²SCAN+rVV10 at 250 °C its H could return within a second, so its rate holds only if that H is carried off.", "Its product has a HfC₈H₂₃N₄ with no bond to the face or the layer. Whether that would stay wasn't calculated."]}}, "log10_rate_of_the_fastest_reaction_per_site_per_second": {"r²SCAN+rVV10": [-4.8, -4.6, -4.4], "rev-vdW-DF2": [-6.4, -5.9, -5.5], "optB88-vdW": [-3.0, -3.1, -3.2], "spread": [3.4, 2.8, 2.3]}, "other_reactions": [{"equation": "Hf(NMe₂)₄ → Hf(NMe₂)₃* + NMe₂*", "doubts": ["Some of these results are doubtful; see the notes after them."], "r²SCAN+rVV10": {"top_eV": 0.84, "reaction_energy_eV": 0.1}, "notes_on_the_results": {"doubts": ["At 250 °C its product mostly falls back.", "Its product is a lower form that another search met, perhaps at another place, and no path to that form was searched."]}}, {"equation": "[C₅H₈N]* + Hf(NMe₂)₄ → NMe₂* + [C₅H₈N]Hf(NMe₂)₃*, where the inhibitor's group is in square brackets", "r²SCAN+rVV10": {"top_eV": 0.43, "reaction_energy_eV": 0.1}, "notes_on_the_results": {"doubts": ["At 250 °C its product mostly falls back."]}}]}, "HfO₂": "It wasn't calculated, since this layer isn't shown to stay at any of these temperatures, by any of the methods."}, "precursor_on_a_layer_with_one_molecule_missing": {"W(110)": {"cell": "1.48 nm², with 126 atoms in the slab and its layer, 2×2 k-points and a cutoff of 510 eV", "not_searched": ["No further reaction was searched, since in the learned potential the precursor reacts freely with the face itself."], "whole_molecule": {"held_by": "no bond or hydrogen bond, going by distances", "shortest_distances_Å": {"its H to the face's W": 2.45}, "height_of_its_Hf_above_the_undisturbed_layer's_highest_heavy_atom_Å": 2.5, "bader_charge_of_the_bound_molecule_e": -0.03, "binding_energy_eV": {"r²SCAN+rVV10": -1.06, "rev-vdW-DF2": -0.89, "optB88-vdW": -1.19, "spread": "0.30 eV (28%)"}, "vibrations": "estimated", "desorption": {"log10_prefactor_per_second_at_250_C": 19.1, "log10_rate_constant_per_second": {"r²SCAN+rVV10": [7.8, 10.0, 11.4], "rev-vdW-DF2": [9.8, 11.6, 12.8], "optB88-vdW": [6.2, 8.7, 10.3], "spread": [3.6, 2.9, 2.5]}}}, "fastest_reaction_by_r²SCAN+rVV10_at_250_C": {"equation": "Hf(NMe₂)₄ → C₈H₂₃HfN₄* + H*, by C–H scission, where the product has changes beyond this equation (1 more C–H bond parted)", "doubts": ["Some of these results are doubtful; see the notes after them."], "sort": "scission of one of its C–H bonds", "lengths_at_its_top_Å": {"C–H, parting": 1.59}, "barrier_eV": {"r²SCAN+rVV10": 0.53, "rev-vdW-DF2": 0.55, "optB88-vdW": 0.66, "spread": "0.13 eV (25%)"}, "top_eV": {"r²SCAN+rVV10": -0.53, "rev-vdW-DF2": -0.34, "optB88-vdW": -0.53, "spread": "0.19 eV (36%)"}, "reaction_energy_eV": {"r²SCAN+rVV10": -1.99, "rev-vdW-DF2": -1.63, "optB88-vdW": -1.76, "spread": "0.36 eV (18%)"}, "vibrations": "estimated", "log10_prefactor_per_second_at_250_C": 12.1, "notes_on_the_results": {"doubts": ["Its saddle wasn't followed down to the reactants and the products.", "Other bonds changed too, or an inhibitor was pushed up, and the energies include that."]}}, "log10_rate_of_the_fastest_reaction_per_site_per_second": {"r²SCAN+rVV10": [3.9, 2.9, 1.9], "rev-vdW-DF2": [2.1, 1.1, 0.5], "optB88-vdW": [3.9, 2.9, 2.0], "spread": [1.8, 1.8, 1.5]}}, "HfO₂": "It wasn't calculated, since this layer isn't shown to stay at any of these temperatures, by any of the methods."}, "comparison": {"about": "These are calculated steps on ideal slabs, and no forecast of whether or where a film grows, even where the methods agree. A rule that we built on such steps called 22 of 50 published cases of selective deposition rightly (44%), where always saying “no selectivity” gets 25. What follows comes from the same states as the rates above. The precursor's uptake is how often an empty site gains it for at least a second. Where the bound molecule stays that long, every collision is assumed to count, less any that a calculated saddle before that state turns back. Otherwise it's the collisions times the chance of its likeliest reaction that leaves its central atom there. It has a range where a product can fall back or carry that atom off, or where the whole molecule, if it ignored its neighbours, would fill most sites but leaves within a second, as the further step that uses that state up takes a second or no time. Where r²SCAN+rVV10 has a by-product leave within that second, its calculated exit is the further step, and gives no range. By our own criterion the inhibitor stays where a lone molecule takes the layer's form within 100 s at 100 Pa, and then can't return to the gas within a second. A form that loses an H to a metal, or an acidic one to a bare metallic nitride's N or a metal's adsorbed O (whose hop to the metal is assumed), stays instead unless it's over 0.2 eV uphill in free energy, with that H adsorbed or gone as H₂ at 0.1 Pa, and always where we lack the H's energy. The layer is then taken to be complete, unless heat removes one of its molecules, or takes one over the top of a scission on a metal (other than a β hydrogen's), within a second, which may only thin it, and the precursor then has no rate. Nor has it where a form that wouldn't last crosses such a top, or loses one of two fragments other than H, sooner than it returns to the gas. Otherwise, where no form stays the surface is taken to be clean, though a few molecules may still break there, and where only another form does, whose layer wasn't calculated, the precursor has no rate. A layer is full by our own cut-off on what a further molecule gains, and a missing molecule's site is as it was before the inhibitor came. Further bonds, cross-links and reactions of a molecule's leftover ligands are left out, and only a few sorts of loss were searched. A form that has given off a by-product is assumed not to return, though on a hydroxylated oxide it might, by taking a neighbouring OH's proton.", "the_inhibitor's_fate": {"W(110)": {"note": "These leave out its decomposition, which has no calculated rate.", "r²SCAN+rVV10": ["stays unless it decomposes", "stays unless it decomposes", "stays unless it decomposes"], "rev-vdW-DF2": ["stays unless it decomposes", "stays unless it decomposes", "stays unless it decomposes"], "optB88-vdW": ["stays unless it decomposes", "stays unless it decomposes", "stays unless it decomposes"]}, "HfO₂": {"r²SCAN+rVV10": ["reacts too slowly to stay", "doesn't stay", "doesn't stay"], "rev-vdW-DF2": ["reacts too slowly to stay", "doesn't stay", "doesn't stay"], "optB88-vdW": ["reacts too slowly to stay", "doesn't stay", "doesn't stay"], "HSE06-D3(BJ)": ["reacts too slowly to stay", "reacts too slowly to stay", "doesn't stay"], "ωB97M-V": ["reacts too slowly to stay", "reacts too slowly to stay", "doesn't stay"]}}, "log10_of_the_precursor's_uptake_on_W(110)_over_that_on_HfO₂": {"without the inhibitor": {"r²SCAN+rVV10": [0.0, 0.0, 0.0], "rev-vdW-DF2": [0.0, 0.0, 0.2], "optB88-vdW": [0.0, 0.0, 0.0], "spread": [0.0, 0.0, 0.2]}}, "at_250_C": {"the inhibitor": "By r²SCAN+rVV10, on W(110) the inhibitor stays unless it decomposes, and on HfO₂ it doesn't stay. On W(110) no rate is given for the layer's loss by heat or H₂O.", "without the inhibitor": "By r²SCAN+rVV10, on W(110) the precursor binds by 4.0 eV and stays, and is assumed to be taken up at every collision, which is an upper limit, as any barrier on its way in is left out. On HfO₂ the precursor is taken up by reacting (O–H* + Hf(NMe₂)₄ → O–Hf(NMe₂)₃* + HNMe₂), at about 10^4 s⁻¹. Its calculated uptake is within tenfold on the two by all 3 methods. It's over 1 s⁻¹ on both by all 3 methods."}}, "run_times": {"about": "Measured hours of all the calculations that this pair draws on, most of which other records share. A card is a GPU.", "programs": ["dft", "dft", "PET-MAD-S 1.6.0", "simple-dftd3 1.7"], "r²SCAN+rVV10": {"core_hours": 995.12}, "rev-vdW-DF2": {"core_hours": 143.44}, "optB88-vdW": {"core_hours": 118.36}, "HSE06-D3(BJ)": {"core_hours": 33.19, "card_hours": 0.08}, "ωB97M-V": {"core_hours": 157.4, "card_hours": 0.17}, "searches, and other runs": {"core_hours": 347.11, "card_hours": 0.27}}}